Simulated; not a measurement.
{"formula": "TaNbO5", "space_group": "P2_1/c", "property": "Bader charges", "method": {"name": "r²SCAN, with Bader's analysis of the density", "program": "our DFT code", "known_error": "In our tests on over 100 crystals, our DFT code's and VASP's mean charges of an element differed by 0.01 e in the median, and by about 0.3 e at most, in perchlorates, where our DFT code's match a calculation with all the electrons."}, "notes": ["Sites are numbered by element in the order of the structure's list, and are given only where an element's atoms differ by 0.05 e or more.", "A Bader charge is not an oxidation state: in a salt it's usually smaller, and in an alloy it also counts how the atoms share the space.", "Our own script averages the atoms' charges, and gives any maximum of the density on a bond between two like atoms of a non-metal or metalloid to those atoms.", "The values leave out spin–orbit coupling.", "The remaining notes are on the crystal's structure and ground state.", "Another structure of this formula, one from our own calculations in space group P-1, lies 86 meV per atom below the crystal.", "In a wide-gap oxide of Ti, V, Nb, Ta, Mo or W, the gap in r²SCAN is typically 0 to 15% below the measured edge of absorption, by our tests."], "structure": {"cell": {"a": 14.183, "b": 5.681, "c": 14.202, "beta": 120.06}, "sites": [["Ta", "4e", 0.1554, 0.2386, 0.0942], ["Ta", "4e", 0.3451, 0.7371, 0.939], ["Nb", "4e", 0.0554, 0.7433, 0.2032], ["Nb", "4e", 0.4451, 0.2425, 0.1478], ["O", "4e", 0.0054, 0.0227, 0.2433], ["O", "4e", 0.0767, 0.2439, 0.4438], ["O", "4e", 0.116, 0.0175, 0.6518], ["O", "4e", 0.1247, 0.5392, 0.6378], ["O", "4e", 0.1962, 0.7527, 0.3404], ["O", "4e", 0.3037, 0.2442, 0.6427], ["O", "4e", 0.383, 0.5199, 0.5362], ["O", "4e", 0.379, 0.0417, 0.5128], ["O", "4e", 0.422, 0.7368, 0.3658], ["O", "4e", 0.4955, 0.521, 0.2378]], "relaxed_in": "r²SCAN", "starting_structure": "a calculated one from the Materials Project"}, "values": {"mean_charges_e": {"Ta": 2.9, "Nb": 2.99, "O": -1.18}, "charges_of_unlike_sites_e": {"O1": -1.12, "O2": -1.19, "O3": -1.19, "O4": -1.2, "O5": -1.19, "O6": -1.19, "O7": -1.19, "O8": -1.2, "O9": -1.19, "O10": -1.12}, "mean_basin_volumes_Å3": {"Ta": 12.5, "Nb": 9.0, "O": 18.1}}, "ground_state": {"method": "r²SCAN", "program": "our DFT code", "energy_above_hull_meV_per_atom": 89, "magnetic_order": "none"}, "notes_on_the_results": {"notes": ["The basins leave out 10% of the cell, where the density is under 0.001 electrons per bohr³."]}, "run_times": {"this_property": ["Our DFT code, r²SCAN single point with Bader charges (56 atoms, 40 k-points): 50 s on 16 vCPUs (AMD EPYC)."]}}